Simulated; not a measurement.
{"formula": "MnGe2F6", "space_group": "C2/c", "property": "band gap and magnetic moments under pressure", "method": {"name": "r²SCAN+U (U = 1.7 eV on Mn), from cells of slightly less and more volume with the shape and atoms relaxed, at 0 K", "program": "dft", "known_error": "In our tests of r²SCAN on nine mostly stiff crystals without moments, the gap's dE/d ln V was on average 1.0 eV from the measured one and its dE/dP 7 meV per GPa, though a soft crystal's error per GPa can be many times that, and those tests say nothing of a magnet's slopes."}, "notes": ["The remaining notes are on the crystal's structure and ground state.", "In our tests on five chlorides and bromides, the gap in r²SCAN with a U was up to 1.5 eV too narrow. We have tested no fluoride, whose gap may be several eV too narrow.", "r²SCAN+U can choose the wrong magnetic order, or give one to a crystal that really has none."], "caution": "Some of these results are doubtful; see the notes after them.", "structure": {"cell": {"a": 9.235, "b": 10.943, "c": 5.589, "beta": 107.5}, "sites": [["Mn", "4e", 0, 0.0833, 0.25], ["Ge", "8f", 0.1529, 0.3759, 0.138], ["F", "8f", 0.1189, 0.3574, 0.4438], ["F", "8f", 0.1249, 0.0662, 0.6338], ["F", "8f", 0.1455, 0.2032, 0.1234]], "relaxed_in": "r²SCAN+U (U = 1.7 eV on Mn)", "starting_structure": "a calculated one from the Alexandria database"}, "values": {"gap_slope_with_pressure_meV_per_GPa": 19.8, "gap_slope_with_log_volume_eV": -0.22, "least_direct_gap_slope_with_log_volume_eV": 1.48, "log_moment_slope_with_log_volume": 0.0, "hydrostatic_bulk_modulus_GPa": 11.1}, "ground_state": {"method": "r²SCAN+U", "program": "dft", "energy_above_hull_meV_per_atom": 120, "band_gap_eV": 4.14, "magnetic_order": "ferromagnetic", "kind_of_order_is_decided_in_this_method": false}, "notes_on_the_results": {"notes": ["With 2% less and more volume (steps of 0.02 in ln V), and the shape and atoms relaxed, in the same magnetic order, the pressure changes by +0.26 and −0.18 GPa, which is a bulk modulus of 11.1 GPa. Each 1% of volume changes a by 0.08%, b by 0.31% and c by 0.49%, and the angles too.", "The r²SCAN+U gap changes by +5 meV when squeezed and by −4 meV when stretched, so dE/d ln V is −0.22 eV and dE/dP is 19.8 meV per GPa.", "The least direct gap changes by −27 meV when squeezed and by +32 meV when stretched, so its dE/d ln V is 1.48 eV and its dE/dP is −133.1 meV per GPa.", "The integral of the spin density's size, which is 0.56 μB per atom, changes by 0.00% when squeezed and by 0.00% when stretched, so d ln m/d ln V is 0.00. The net moment doesn't change.", "A small strain leads to a lower energy, so the structure may be unstable, and these results are for it with its symmetry kept.", "A slope of under 1 eV in the volume is within the method's error, so even its sign is unsure.", "The remaining notes are on the crystal's structure and ground state.", "Another structure of this formula, one built by analogy with a form of MnGe₂O₆, in space group P2_1/c, lies 70 meV per atom below the crystal.", "The magnetic order is undecided, since the lowest states are too close to rank with confidence.", "The gap depends on the order: in r²SCAN+U and on the same k-points, another state, with opposed spins and no net moment, has a gap that is 0.18 eV wider."]}, "run_times": {"this_property": ["r²SCAN+U relaxation in a fixed cell, 7 runs (18 atoms, 168 k-points, spin-polarised): from 25 s (1 step) to 68 s (7 steps) on 16 vCPUs, summing to 6.0 min.", "r²SCAN+U single point with band energies, 3 runs (18 atoms, 168 k-points, spin-polarised): from 21 s (bands at 43 k-points) to 22 s (bands at 64 k-points) on 16 vCPUs (AMD EPYC), summing to 65 s.", "Together these used 1.9 vCPU-hours."]}}